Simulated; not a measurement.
{"formula": "Pd5Sb2", "space_group": "P6_3cm", "property": "Mössbauer parameters", "of": {"nucleus": "121Sb"}, "method": {"name": "r²SCAN", "program": "dft", "known_error": "In our tests its isomer shifts missed 16 measured ones by 0.5 mm/s on average, and its quadrupole couplings missed 83 measured ones of various elements, three of them Sb's, by 10% in the median."}, "notes": ["The parameters are for atoms at rest. Velocities are for the γ ray of 37.13 keV. The coupling is eQVzz, for the ground level's tabulated quadrupole moment Q of −543 mb (Stone, IAEA, INDC(NDS)-0833, 2021). A site's number counts its element's sites in the structure's order.", "The isomer shift is against InSb, from the density at the nucleus by a straight line that is fitted to the measured shifts of 16 sites. In our tests that line put InSb itself at +0.47 mm/s, and not at zero. How well it ranks similar crystals hasn't been tested.", "Spin–orbit coupling is left out, which can move the gradients at and beside Sb. In our tests it moved some heavy elements' by next to nothing, and Bi's in Bi₂Se₃ by over half."], "values": {"sites": {"Sb1": {"isomer_shift_mm_per_s": 1.88, "quadrupole_coupling_mm_per_s": -1.56, "Vzz_1e21_V_per_m2": 3.55, "asymmetry": 0, "Vzz_axis": "along c (towards a neighbouring Pd)"}, "Sb2": {"isomer_shift_mm_per_s": 1.09, "quadrupole_coupling_mm_per_s": -5.99, "Vzz_1e21_V_per_m2": 13.7, "asymmetry": 0, "Vzz_axis": "along c (towards a neighbouring Pd)"}, "Sb3": {"isomer_shift_mm_per_s": 1.78, "quadrupole_coupling_mm_per_s": 2.24, "Vzz_1e21_V_per_m2": -5.11, "asymmetry": 0.1, "Vzz_axis": "towards a neighbouring Pd"}}, "mean_isomer_shift_mm_per_s": 1.57}, "structure": {"cell": {"a": 7.663, "c": 14.018}, "sites": [["Pd", "2a", 0, 0, 0], ["Pd", "4b", "1/3", "2/3", 0.1459], ["Pd", "6c", 0.262, 0, 0.1709], ["Pd", "6c", 0.3102, 0, 0.3784], ["Pd", "6c", 0.3703, 0, 0.7691], ["Pd", "6c", 0.372, 0, 0.9794], ["Sb", "2a", 0, 0, 0.2998], ["Sb", "4b", "1/3", "2/3", 0.3461], ["Sb", "6c", 0.3318, 0, 0.573]], "relaxed_in": "r²SCAN", "starting_structure": "a measured one from the Crystallography Open Database"}, "ground_state": {"method": "r²SCAN", "program": "dft", "energy_above_hull_meV_per_atom": 2, "magnetic_order": "none"}, "notes_on_the_results": {"notes": ["By Löwdin's projections, Sb1's valence shell holds 1.53 s and 3.32 p electrons, of which the p orbital along the axis of Vzz holds 1.08 electrons, and the two across it 1.12 each on average; Sb2's valence shell holds 1.58 s and 3.31 p electrons, of which the p orbital along the axis of Vzz holds 1.03 electrons, and the two across it 1.14 each on average; Sb3's valence shell holds 1.55 s and 3.35 p electrons, of which the p orbital along the axis of Vzz holds 1.11 electrons, and the two across it 1.12 each on average. These counts move charge from anions to cations, so they compare only between sites with like neighbours, and to about 0.03 electron. In our tests an imbalance of under 0.2 electron followed the gradient poorly. In a few test crystals an s electron was worth about −19 mm/s of shift, and a p electron +1."]}, "run_times": {"this_property": ["r²SCAN single point with electric field gradients, 2 runs (42 atoms): 70 s (108 k-points) and 84 s (196 k-points) on 16 vCPUs (AMD EPYC).", "r²SCAN single point (42 atoms, 196 k-points): 2.4 min on 16 vCPUs (AMD EPYC).", "Together these used 79 vCPU-minutes."]}}